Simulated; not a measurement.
{"formula": "Y6Sb2PTe3", "space_group": "C2/m", "property": "orbital make-up of the electronic states", "method": {"name": "r²SCAN+rVV10, with Löwdin's projections of the states", "program": "our DFT code", "known_error": "In our tests on 61 crystals, our DFT code and VASP agreed within 0.05 eV on a centre and 1 point on a share nine times in ten, but another choice of orbitals often changes a share by 10 to 60% of itself, and typically moves a centre by 0.1 eV, or by 0.3 for an early metal's d and 0.7 for a metal's p."}, "notes": ["Our DFT code projects the states on free atoms' orbitals, made orthogonal by Löwdin's method, and our own script averages over energy, so counts and shares are approximate.", "A shell's centre is the mean energy of the middle 80% of its filled states, over all its element's atoms, and its marks are the means around their 10% and 90% points. Its count includes its share of the bonds, so a formally empty shell has one too.", "Energies are from the Fermi level, and states are counted down to −17 eV. A shell may have gaps between its marks, so its centre is a mean and needn't be a level. Weight in a distant band can pull a mark far out, and the centre too.", "Densities of states are of both spins, and are converged to about 5%, except beside narrow peaks and in dips. Those at the Fermi level are averaged over about 0.1 eV, so beside a steep edge they take in its tail.", "The rest of the states lies in shells that aren't named, such as most elements' outer s, or in no orbital, as between the atoms. Most metals' empty p shells aren't projected on, so their neighbours' counts and shares take in part of that weight.", "The d shell of Y is wide enough to take in part of the neighbours' states, so its weight in the filled states and at the Fermi level can be too high.", "These states are calculated without spin–orbit coupling, which would split Sb 5p and Te 5p."], "values": {"filled_shells": {"Y 4d": {"electrons_per_atom": 2.1, "centre_eV": null, "lower_mark_eV": null, "upper_mark_eV": -0.4}, "Sb 5s": {"electrons_per_atom": 1.5, "centre_eV": -9.89, "lower_mark_eV": -10.2, "upper_mark_eV": -9.1}, "Sb 5p": {"electrons_per_atom": 3.9, "centre_eV": -2.95, "lower_mark_eV": -4.6, "upper_mark_eV": -2.0}, "P 3p": {"electrons_per_atom": 3.9, "centre_eV": -3.46, "lower_mark_eV": -4.6, "upper_mark_eV": -2.7}, "Te 5s": {"electrons_per_atom": 1.6, "centre_eV": -12.47, "lower_mark_eV": -12.8, "upper_mark_eV": -11.9}, "Te 5p": {"electrons_per_atom": 4.6, "centre_eV": -4.11, "lower_mark_eV": -5.3, "upper_mark_eV": -2.7}}, "states_at_the_fermi_level_per_eV_per_atom": 0.32, "mean_states_per_eV_per_atom_in_ranges_from_the_fermi_level": {"−1.5 to 0 eV": 0.17, "−0.3 to 0 eV": 0.38, "0 to 0.3 eV": 0.27, "0 to 1.5 eV": 0.56}, "shares_at_the_fermi_level_percent": {"Y 4d": 84, "Te 5p": 5, "Sb 5p": 4, "P 3p": 1, "the rest": 5}, "states_at_the_fermi_level_per_eV_per_atom_of_its_element": {"Y 4d": 0.55, "Sb 5s": 0.004, "Sb 5p": 0.071, "P 3p": 0.033, "Te 5s": 0.002, "Te 5p": 0.066}}, "structure": {"cell": {"a": 18.859, "b": 4.263, "c": 8.669, "beta": 103.81}, "sites": [["Y", "4i", 0.1501, 0, 0.0795], ["Y", "4i", 0.1668, 0, 0.5763], ["Y", "4i", 0.4995, 0, 0.784], ["Sb", "4i", 0.3335, 0, 0.6681], ["P", "2a", 0, 0, 0], ["Te", "2c", 0, 0, 0.5], ["Te", "4i", 0.3294, 0, 0.1641]], "relaxed_in": "r²SCAN+rVV10", "starting_structure": "a calculated one from the Alexandria database"}, "ground_state": {"method": "r²SCAN+rVV10", "program": "our DFT code", "energy_above_hull_meV_per_atom": 14, "magnetic_order": "none"}, "notes_on_the_results": {"notes": ["Part of Y 4d lies far down, among the s bands, which pull its lower mark down to −8.6 eV, and can pull its centre too, which comes out at −3.26 eV, so neither is given as a value.", "Within 1.5 eV of the Fermi level the density of states, per eV and atom and averaged over about 0.1 eV, is highest (0.93) at the upper end of that range. Within 1.5 eV of the Fermi level it is lowest (0.024) at −1.30 eV."]}, "run_times": {"this_property": ["Our DFT code, r²SCAN+rVV10 single point with density of states (12 atoms, 405 k-points, 2,048-point k-mesh for the density of states): 1.9 min on 16 vCPUs (AMD EPYC)."]}}